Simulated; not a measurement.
{"formula": "CaBi2Se4", "space_group": "R-3m", "property": "band gap under pressure", "method": {"name": "r²SCAN+rVV10, from cells of slightly less and more volume with the shape and atoms relaxed, at 0 K", "program": "dft", "known_error": "In our tests of r²SCAN on nine mostly stiff crystals without moments, the gap's dE/d ln V was on average 1.0 eV from the measured one and its dE/dP 7 meV per GPa, though a soft crystal's error per GPa can be many times that."}, "notes": ["Its molecules, chains or layers are only weakly bound to one another, so the modulus, and any slope per GPa, is rough.", "The remaining notes are on the crystal's structure and ground state.", "The ground state's two gaps alone don't show whether spin–orbit coupling has inverted the bands.", "Without spin–orbit coupling, the gap in r²SCAN+rVV10 of a compound of Pb, Bi or Po can be far wider than the real one, as it is in PbTe and Bi₂Te₃.", "With spin–orbit coupling a gap in r²SCAN+rVV10 is usually too narrow, unless the bands are inverted, so it needn't be nearer the real one than the gap without."], "caution": "Some of these results are doubtful; see the notes after them.", "values": {"gap_slope_with_pressure_meV_per_GPa": -122, "gap_slope_with_log_volume_eV": 4.1, "least_direct_gap_slope_with_log_volume_eV": 4.1, "hydrostatic_bulk_modulus_GPa": 33.7}, "structure": {"cell": {"a": 4.159, "c": 39.674}, "sites": [["Ca", "3a", 0, 0, 0], ["Bi", "6c", 0, 0, 0.4257], ["Se", "6c", 0, 0, 0.131], ["Se", "6c", 0, 0, 0.2906]], "relaxed_in": "r²SCAN+rVV10", "starting_structure": "a calculated one from the Alexandria database"}, "ground_state": {"method": "r²SCAN+rVV10", "program": "dft", "energy_above_hull_meV_per_atom": 19, "band_gap_eV": 1.07, "band_gap_with_spin_orbit_eV": 0.39, "magnetic_order": "none"}, "notes_on_the_results": {"notes": ["With 2% less and more volume (steps of 0.02 in ln V), and the shape and atoms relaxed, the pressure changes by +0.76 and −0.59 GPa, which is a bulk modulus of 33.7 GPa. Each 1% of volume changes a by 0.18% and c by 0.64%.", "The r²SCAN+rVV10 gap changes by −78 meV when squeezed and by +86 meV when stretched, so dE/d ln V is 4.10 eV and dE/dP is −121.7 meV per GPa.", "The gap stays direct, so the least direct gap has nearly the same slope.", "Spin–orbit coupling more than halves the gap in r²SCAN+rVV10, so these values, which leave it out, may be far off."]}, "run_times": {"this_property": ["r²SCAN+rVV10 relaxation in a fixed cell, 5 runs (7 atoms, 196 k-points): from 7 s (1 step) to 12 s (5 steps) on 16 vCPUs (AMD EPYC), summing to 49 s.", "r²SCAN+rVV10 single point with band energies, 3 runs (7 atoms, bands at 22 k-points): from 11 s (64 k-points) to 13 s (128 k-points) on 4 vCPUs (AMD EPYC), summing to 35 s.", "Together these used 15 vCPU-minutes."]}}